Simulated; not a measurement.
{"formula": "CsF", "space_group": "Fm-3m", "property": "surface energy and band edges", "of": {"face": "(2 1 0)", "termination": "CsF, with CsF at 1.34 Å beneath it as cut"}, "method": {"name": "r²SCAN on a slab, with HSE06 for the band edges that are marked so", "program": "dft", "known_error": "In our tests on ten faces, ionisation energies were on average 0.4 eV off in HSE06 and 0.8 in r²SCAN, and up to 1.1 and 1.7 too low (MgO), and seven faces' affinities 0.3 and 0.4 eV off on average, and up to 0.9 and 1.2; the surface energy is untested."}, "notes": ["The band edges are the crystal's own, and leave out the face's states in the gap.", "The cut breaks 14.8 Cs–F (3.01 Å) bonds per nm², for the two new faces together.", "The slab is bare and stoichiometric. A learned potential (PET-OMat) chose its cut and starting positions, from which r²SCAN relaxed it, with its middle held. A reconstruction may have been missed.", "The remaining notes are on the crystal's structure and ground state.", "The gap of a halide in r²SCAN is typically 25 to 35% too narrow, by our tests."], "caution": "Some of these results are doubtful; see the notes after them.", "values": {"surface_energy_J_per_m2": 0.23, "ionisation_energy_eV": 5.77, "electron_affinity_eV": -0.37, "ionisation_energy_hse06_eV": 6.74, "electron_affinity_hse06_eV": -0.51, "filled_surface_states_above_valence_top_eV": 0.15, "tensile_surface_stress_averaged_over_directions_N_per_m": 0.2, "outer_atoms_move_out_from_slab_middle_A": {"Cs": -0.04, "F": -0.18}}, "structure": {"cell": {"a": 6.012}, "sites": [["Cs", "4a", 0, 0, 0], ["F", "4b", 0.5, 0.5, 0.5]], "relaxed_in": "r²SCAN", "starting_structure": "a measured one from the Crystallography Open Database", "slab": {"atoms": 32, "thickness_A": 21.5, "surface_cell": {"a": 6.01, "b": 7.36, "gamma": 114.1}}}, "ground_state": {"method": "r²SCAN", "program": "dft", "energy_above_hull_meV_per_atom": 0, "magnetic_order": "none"}, "notes_on_the_results": {"notes": ["The slab's lowest empty level lies 0.7 eV below the crystal's conduction band. It isn't counted as a state of the face, since it is bound by under 0.7 eV, if at all, and so probably spreads into the vacuum.", "The gap is wider than any in our tests, so the band edges may be off by more than in those.", "Another cut of this face gives 0.24 J/m²."]}, "run_times": {"this_property": ["The learned potential PET-OMat, first guess at the structure, which DFT may not use (2 atoms): 9 s on 4 vCPUs (AMD EPYC).", "The learned potential PET-OMat, screening and relaxations of candidate slabs, 3 runs (at most 128 atoms): from 29 s (1 face) to 92 s (8 faces) on 16 vCPUs (AMD EPYC), summing to 2.6 min.", "r²SCAN relaxation in a fixed cell, 3 runs (cell with vacuum): from 11 s (14 atoms, 16 k-points, 2 steps) to 16 s (14 atoms, 12 k-points, 3 steps) on 4 vCPUs (AMD EPYC), summing to 39 s.", "r²SCAN relaxation in a fixed cell, 7 runs (cell with vacuum): from 12 s (20 atoms, 12 k-points, 4 steps) to 46 s (64 atoms, 6 k-points, 4 steps) on 16 vCPUs (AMD EPYC), summing to 2.5 min.", "r²SCAN single point, 14 runs: from 5 s (2 atoms, 200 k-points) to 30 s (48 atoms, 2 k-points, cell with vacuum) on 4 vCPUs (AMD EPYC), summing to 3.0 min.", "r²SCAN single point, 6 runs (cell with vacuum): from 12 s (24 atoms, 16 k-points) to 37 s (64 atoms, 8 k-points) on 16 vCPUs (AMD EPYC), summing to 2.1 min.", "r²SCAN single point with band energies, 2 runs: 4 s (2 atoms, 5×5×5 k-mesh, bands at 1 k-point) and 21 s (14 atoms, 25 k-points, bands at 23 k-points, cell with vacuum) on 4 vCPUs (AMD EPYC).", "r²SCAN single point with band energies, 4 runs (cell with vacuum): from 19 s (20 atoms, 20 k-points, bands at 26 k-points) to 76 s (64 atoms, 8 k-points, bands at 14 k-points) on 16 vCPUs (AMD EPYC), summing to 2.5 min.", "HSE06 single point with band energies (2 atoms, 5×5×5 k-mesh, bands at 1 k-point): 6 s on 16 vCPUs (AMD EPYC).", "HSE06 single point, 5 runs (cell with vacuum): from 9 s (10 atoms, 9 k-points) to 40 s (48 atoms, 2 k-points) on 16 vCPUs (AMD EPYC), summing to 1.8 min.", "Together these used 3.4 vCPU-hours.", "These runs were for 5 cuts of its faces together."]}}